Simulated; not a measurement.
{"reaction": "Rh(allyl)(C2H4)2 + NH3 → Rh(NH2)(C2H4)2 + propene", "what": "Exchange of allyl in (allyl)bis(ethylene)rhodium with NH3, in the gas", "ligands": {"allyl": "allyl", "C2H4": "ethylene", "NH2": "amido"}, "about": "Each species is calculated as one uncharged molecule in vacuum, in its lowest form found, whatever its form in a real solid, liquid or vapour. Molecules are chosen to fill series, and some have never been made.", "series": ["Exchange of X in Rh(C2H4)2X with NH3, in the gas"], "method": {"program": "The DFT code, in Gaussian basis sets, with all electrons and scalar relativity (X2C).", "structures": "Shapes, conformers and spins were searched with the learned potential OrbMol-v2. The lowest few of each spin were then relaxed in PBE0-D3(BJ), which also gave the harmonic vibrations. That used x2c-TZVPPall on C and H, and the energies' basis on other atoms.", "energies": "Single points on those structures, each with a search for lower electronic states, in x2c-TZVPPall (quadruple zeta from K on) with added diffuse functions, and with no counterpoise correction. Open shells are unrestricted, and so is a singlet where that lowers it. Each species has the spin that is lowest in ωB97M-V, which is the main method. ωB97M(2) is a double hybrid. Its second-order term can fail badly for a partly filled d shell, above all in the first row.", "CCSD(T)": "On restricted Hartree–Fock orbitals, in x2c-TZVPPall, plus MP2's change on going to x2c-QZVPPall with added diffuse functions. Hf to Hg instead have cc-pwCVTZ-PP and cc-pwCVQZ-PP, with core potentials. The valence is correlated, with any shells just under it, and the rest is frozen. It isn't extrapolated to a complete basis.", "thermal_terms": "An ideal gas at 1 bar, of rigid rotors with PBE0-D3(BJ)'s unscaled harmonic vibrations. The entropy of modes under about 100 cm⁻¹ is damped by Grimme's formula. Only one conformer counts, so entropies and free energies of floppy molecules are rough. All the methods share these terms, and the spin–orbit shift.", "charges_and_bond_orders": "Intrinsic charges and spin populations come from the DFT code's own form of intrinsic atomic orbitals, and bond orders are Wiberg–Mayer indices in similar orbitals.", "spin_orbit_coupling": "Its shift is that of self-consistent two-component PBE0, in a triple-zeta basis with spin–orbit core potentials on heavy atoms. A light degenerate radical has its first-order lowering instead, and a free F, Cl or Br atom has its hydride's shift plus that lowering (an atom's from the DFT code's built-in PBE atom)."}, "check_against_measurements": "This reaction counts as unchecked, as the check had too few cases like it. On 30 measured exchange enthalpies (nearly all the mean, per ligand, of replacing all of a centre's halides, methyls or hydrides with HF or water), ωB97M-V is off by a mean of 5 kJ/mol (11%), and passes the marks that were set beforehand.", "check_of_the_search": "Of 139 random reactions that were searched again, with 2.5 times the effort and other random starts, 0 of 263 species and 2 of 32 saddles came out over 4 kJ/mol lower. The largest fall in a barrier was 41 kJ/mol (13%). The reaction enthalpies moved by a mean of 0.1 kJ/mol (0.04%). That leaves out 1 whose repeat hadn't ended.", "products_less_reactants": {"enthalpy_at_298_K_kJ_per_mol": {"ωB97M-V": 108.1, "PBE0-D3(BJ)": 105.1, "r²SCAN-D4": 102.2, "ωB97M(2)": 122.4, "CCSD(T)": 110.7}, "agreement": "The 5 values agree on its sign. They span 20 kJ/mol, or 19% of ωB97M-V's.", "its_parts_kJ_per_mol": {"ωB97M-V electronic energy": 110.4, "spin–orbit shift": -0.3, "PBE0-D3(BJ) zero-point energy": -0.6, "heating to 298 K": -1.3}, "PBE0-D3(BJ)_entropy_at_298_K_J_per_mol_K": 40, "ωB97M-V_Gibbs_energy_at_1_bar_kJ_per_mol": {"298 K": 96, "500 K": 88, "700 K": 80}, "D3(BJ)_dispersion's_part_of_PBE0's_value_kJ_per_mol": 8.8}, "barrier": {"path": "One step, in the reactant's spin, in which one molecule of the co-reactant binds to the centre, and passes a hydrogen to the leaving ligand's donor atom. No other mechanism was searched, and one may be faster. Any complex of the two reactants isn't calculated here. Where a Lewis acid meets a base such as NH3 or H2O, the barrier from their complex can be higher by 100 kJ/mol or more.", "search": "It's the lowest found in 32 tries with the learned potential OrbMol-v2, refined in PBE0-D3(BJ). Only the potential's own saddle, which lies close by, was followed downhill to both sides.", "check_against_measurements": "This kind of step is unchecked, as the check had no such case. A check on 9 measured activation energies (of β-hydride elimination from alkyls of B, Al and Ga, and of the decay of SiH4, Si2H6 and GeH4) missed its marks, as only 5 gave a saddle in PBE0. With ωB97M-V added for such saddles, 9 of the same cases give one, and ωB97M-V is off by a mean of 10 kJ/mol (6.3%), and most on Si2H6, whose saddle lies under its products. Its changes between like molecules are 83% off, and too few are clear for a verdict.", "notes": ["In enthalpy the saddle lies below the separate products, so parting those takes more than this barrier."], "from_the_separate_reactants_to_the_saddle_without_tunnelling": {"enthalpy_at_298_K_kJ_per_mol": {"ωB97M-V": 94.1, "PBE0-D3(BJ)": 75.4, "r²SCAN-D4": 62.4, "ωB97M(2)": 96.1, "CCSD(T)": 93.5}, "agreement": "The 5 values agree on its sign. They span 34 kJ/mol, or 36% of ωB97M-V's.", "its_parts_kJ_per_mol": {"ωB97M-V electronic energy": 103.0, "spin–orbit shift": -0.2, "PBE0-D3(BJ) zero-point energy": -3.9, "heating to 298 K": -4.8}, "PBE0-D3(BJ)_entropy_at_298_K_J_per_mol_K": -157, "ωB97M-V_Gibbs_energy_at_1_bar_kJ_per_mol": {"298 K": 141, "500 K": 174, "700 K": 206}, "D3(BJ)_dispersion's_part_of_PBE0's_value_kJ_per_mol": -11.3}, "saddle_in_PBE0-D3(BJ)": {"imaginary_wavenumber_cm⁻¹": 1090, "breaking": [{"bond": "N–H", "length_Å": 1.438, "order": 0.35}, {"bond": "Rh–C", "length_Å": 3.48, "order": 0.05}], "forming": [{"bond": "C–H", "length_Å": 1.284, "order": 0.53}, {"bond": "Rh–N", "length_Å": 2.039, "order": 0.53}], "moving_hydrogen's_intrinsic_charge_e": 0.24, "centre's_intrinsic_charge_e": 0.6, "atoms_Å": "Rh 0.000 0.000 0.000; C -0.849 3.373 0.102; C -0.557 2.476 1.164; C 0.611 1.744 1.291; H -1.779 3.928 0.181; H -0.014 3.987 -0.234; H -1.359 2.240 1.862; H 1.483 2.069 0.724; H 0.835 1.283 2.246; C 0.213 -1.523 -1.449; C -1.089 -1.545 -0.959; H 0.933 -2.269 -1.135; H 0.429 -1.052 -2.402; H -1.396 -2.310 -0.256; H -1.904 -1.100 -1.521; C 0.914 -1.307 1.425; C -0.362 -0.987 1.860; H 1.784 -0.802 1.832; H 1.115 -2.283 0.998; H -1.173 -1.697 1.760; H -0.522 -0.233 2.623; N -0.469 1.289 -1.508; H -0.872 2.494 -0.834; H -1.142 0.938 -2.185; H 0.352 1.534 -2.060"}}, "rates": {"method": "Transition-state theory for this one path, with no tunnelling or recrossing, for a free precursor molecule in 100 Pa of the co-reactant. It's capped where the step or its reverse would outrun the collisions of hard spheres 5 Å across. Where the two bind by over about 90 kJ/mol, most of the precursor can be held as their complex, and reacts more slowly than this. It's the forward rate alone, in the high-pressure limit, so a small molecule at a reactor's pressure can be far slower, and a surface far faster. The rates aren't checked against measurements, and an error of 10 kJ/mol changes one 8-fold at 300 °C. The methods share their entropies, whose error can be tenfold too, and isn't in the spread.", "200 °C": {"log10_of_the_rate_per_s": {"ωB97M-V": -8.7, "PBE0-D3(BJ)": -6.6, "r²SCAN-D4": -5.2, "ωB97M(2)": -8.9, "CCSD(T)": -8.6}, "spread_across_methods_in_powers_of_ten": 3.7, "in_ωB97M-V": {"set_by": "the saddle", "ΔH_kJ_per_mol": 94, "log10_of_the_prefactor_of_exp(−ΔH/RT)_per_s": 1.7}}, "300 °C": {"log10_of_the_rate_per_s": {"ωB97M-V": -6.8, "PBE0-D3(BJ)": -5.1, "r²SCAN-D4": -3.9, "ωB97M(2)": -7.0, "CCSD(T)": -6.8}, "spread_across_methods_in_powers_of_ten": 3.1, "in_ωB97M-V": {"set_by": "the saddle", "ΔH_kJ_per_mol": 95, "log10_of_the_prefactor_of_exp(−ΔH/RT)_per_s": 1.8}}, "400 °C": {"log10_of_the_rate_per_s": {"ωB97M-V": -5.5, "PBE0-D3(BJ)": -4.0, "r²SCAN-D4": -3.0, "ωB97M(2)": -5.6, "CCSD(T)": -5.4}, "spread_across_methods_in_powers_of_ten": 2.6, "in_ωB97M-V": {"set_by": "the saddle", "ΔH_kJ_per_mol": 96, "log10_of_the_prefactor_of_exp(−ΔH/RT)_per_s": 2.0}}}, "species": [{"species": "Rh(allyl)(C2H4)2", "name": "(allyl)bis(ethylene)rhodium", "formula": "C7H13Rh", "spin": "singlet", "spins_tried": ["singlet", "triplet"], "starts_relaxed": {"by the learned potential": 38, "by DFT, until clearly higher": 5}, "in_PBE0-D3(BJ)": {"bonds_to_the_centre": [{"ligand": "allyl", "count": 1, "binds": "by 3 of its 3 possible donor atoms", "distances_Å": {"Rh–C": [2.133, 2.145, 2.169]}, "sum_of_those_bonds'_orders": 1.21, "ligand's_intrinsic_charge_e": -0.23}, {"ligand": "C2H4", "count": 1, "binds": "by 2 of its 2 possible donor atoms", "distances_Å": {"Rh–C": [2.125, 2.166]}, "sum_of_those_bonds'_orders": 0.98, "ligand's_intrinsic_charge_e": -0.12}, {"ligand": "C2H4", "count": 1, "binds": "by 2 of its 2 possible donor atoms", "distances_Å": {"Rh–C": [2.144, 2.167]}, "sum_of_those_bonds'_orders": 0.86, "ligand's_intrinsic_charge_e": -0.18}], "angles_degrees": {"C2H4–Rh–C2H4": [104], "C2H4–Rh–allyl": [120, 134]}, "centre's_charge_e": {"intrinsic": 0.53, "Bader": 0.39}, "dipole_moment_D": 0.4, "highest_filled_level_eV": -5.79, "orbital_gap_eV": 5.14, "zero_point_energy_kJ_per_mol": 471.3, "entropy_at_298_K_J_per_mol_K": 408, "strongest_harmonic_infrared_bands_[cm⁻¹,km/mol]": [[363, 21], [382, 25], [1278, 29], [3133, 32], [3234, 33]], "atoms_Å": "Rh 0.000 0.000 0.000; C -0.962 1.769 -0.702; C -0.930 1.800 0.702; C 0.326 1.691 1.319; H -1.921 1.706 -1.206; H -0.173 2.252 -1.272; H -1.840 1.666 1.277; H 1.190 2.152 0.846; H 0.397 1.569 2.391; C -0.578 -1.001 -1.832; C -1.556 -1.167 -0.857; H 0.099 -1.810 -2.076; H -0.709 -0.259 -2.611; H -1.644 -2.101 -0.313; H -2.462 -0.573 -0.879; C 1.144 -1.784 0.329; C 1.336 -0.948 1.418; H 1.907 -1.849 -0.439; H 0.474 -2.634 0.393; H 0.802 -1.105 2.347; H 2.244 -0.361 1.502"}}, {"species": "NH3", "name": "ammonia", "formula": "H3N", "smiles": "N", "spin": "singlet"}, {"species": "Rh(NH2)(C2H4)2", "name": "amidobis(ethylene)rhodium", "formula": "C4H10NRh", "spin": "singlet", "spins_tried": ["singlet", "triplet"], "starts_relaxed": {"by the learned potential": 38, "by DFT, until clearly higher": 5}, "in_PBE0-D3(BJ)": {"bonds_to_the_centre": [{"ligand": "NH2", "count": 1, "distances_Å": {"Rh–N": 1.923}, "bond_order": 0.76, "relaxed_force_constant_N_per_m": 293, "ligand's_intrinsic_charge_e": -0.38}, {"ligand": "C2H4", "count": 1, "binds": "by 2 of its 2 possible donor atoms", "distances_Å": {"Rh–C": [2.116, 2.14]}, "sum_of_those_bonds'_orders": 0.97, "ligand's_intrinsic_charge_e": -0.24}, {"ligand": "C2H4", "count": 1, "binds": "by 2 of its 2 possible donor atoms", "distances_Å": {"Rh–C": [2.044, 2.077]}, "sum_of_those_bonds'_orders": 1.29, "ligand's_intrinsic_charge_e": -0.05}], "angles_degrees": {"C2H4–Rh–C2H4": [99], "C2H4–Rh–N": [93, 166]}, "centre's_charge_e": {"intrinsic": 0.68, "Bader": 0.6}, "dipole_moment_D": 0.91, "highest_filled_level_eV": -6.09, "orbital_gap_eV": 4.56, "zero_point_energy_kJ_per_mol": 351.9, "entropy_at_298_K_J_per_mol_K": 375, "strongest_harmonic_infrared_bands_[cm⁻¹,km/mol]": [[328, 23], [460, 19], [610, 88], [634, 72], [1270, 48]], "atoms_Å": "Rh 0.000 0.000 0.000; N 1.455 -0.433 1.181; H 1.352 -1.051 1.979; H 2.345 -0.659 0.747; C -1.355 1.445 -0.744; C -1.373 0.352 -1.604; H -2.162 1.617 -0.040; H -0.769 2.328 -0.991; H -0.813 0.371 -2.535; H -2.211 -0.336 -1.596; C -0.737 -1.942 0.017; C -1.335 -1.158 1.028; H -1.283 -2.200 -0.882; H 0.054 -2.634 0.282; H -1.025 -1.275 2.062; H -2.351 -0.793 0.907"}}, {"species": "propene", "name": "propene", "formula": "C3H6", "smiles": "C=CC", "spin": "singlet"}], "run_times": ["search over shapes, conformers and spins, with the learned potential OrbMol-v2, 4 runs (4 to 21 atoms): 11 to 144 s each on 4 vCPUs (AMD EPYC).", "PBE0-D3(BJ) relaxations and vibrations, in the DFT code, 2 runs (16 to 21 atoms): 394 to 508 s each on 8 vCPUs (AMD EPYC).", "single points in four functionals, with PBE0's charges and bond orders, in the DFT code, 3 runs (16 to 25 atoms): 221 to 683 s each on 8 vCPUs (AMD EPYC, Intel Xeon).", "PBE0-D3(BJ) relaxations and vibrations, in the DFT code, 2 runs (4 to 9 atoms): 7 to 12 s each on 4 vCPUs (AMD EPYC).", "single points in four functionals, with PBE0's charges and bond orders, in the DFT code, 2 runs (4 to 9 atoms): 15 to 27 s each on 4 vCPUs (AMD EPYC).", "PBE0 single points without and with spin–orbit coupling, in the DFT code, 2 runs (21 to 25 atoms): 13 to 19 s each on 8 vCPUs (AMD EPYC).", "CCSD(T) in a triple-zeta basis, and MP2 in a quadruple-zeta one, in the DFT code (21 atoms): 311 s on 32 vCPUs (AMD EPYC).", "PBE0 single points without and with spin–orbit coupling, in the DFT code, 3 runs (4 to 16 atoms): 3 to 18 s each on 4 vCPUs (AMD EPYC).", "CCSD(T) in a triple-zeta basis, and MP2 in a quadruple-zeta one, in the DFT code (4 atoms): 3 s on 4 vCPUs (AMD EPYC).", "CCSD(T) in a triple-zeta basis, and MP2 in a quadruple-zeta one, in the DFT code (16 atoms): 248 s on 16 vCPUs (AMD EPYC).", "CCSD(T) in a triple-zeta basis, and MP2 in a quadruple-zeta one, in the DFT code (9 atoms): 7 s on 8 vCPUs (AMD EPYC).", "search for the saddle point, with the learned potential OrbMol-v2 (25 atoms): 715 s on 4 vCPUs (AMD EPYC).", "PBE0-D3(BJ) saddle search and vibrations, in the DFT code (25 atoms): 189 s on 8 vCPUs (AMD EPYC).", "CCSD(T) in a triple-zeta basis, and MP2 in a quadruple-zeta one, in the DFT code (25 atoms): 41 s on one H200."]}